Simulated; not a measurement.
{"formula": "In3Ga2Bi2", "space_group": "C2/m", "property": "plasma frequency and Fermi velocity", "method": {"name": "r²SCAN+rVV10", "program": "The DFT code and BoltzTraP2 26.3.1", "known_error": "In our tests on 28 metals, its plasma frequencies missed the measured ones by 13% in the median and were mostly too high, most of all in the magnets Fe and FeSn, at 1.7 and 2.6 times the measured."}, "notes": ["BoltzTraP2 interpolated the bands from 2240 irreducible k-points. The sums over the Fermi surface are at 300 K, without spin–orbit coupling. The plasma frequency is Drude's, unscreened. All electrons are taken to have one mean free path λ, which isn't calculated. Correlations that make electrons heavier are left out."], "structure": {"cell": {"a": 17.826, "b": 4.349, "c": 5.075, "beta": 102.4}, "sites": [["In", "2a", 0, 0, 0], ["In", "4i", 0.3208, 0, 0.8602], ["Ga", "4i", 0.4451, 0, 0.6184], ["Bi", "4i", 0.147, 0, 0.6826]], "relaxed_in": "r²SCAN+rVV10", "starting_structure": "a calculated one from the Alexandria database"}, "values": {"plasma_frequency_eV": 5.43, "rms_fermi_velocity_1e5_m_per_s": 8.61, "resistivity_times_mean_free_path_1e-16_ohm_m2": 15.3, "lowest_plasma_frequency_eV": 4.85, "highest_plasma_frequency_eV": 6.1, "resistivity_times_mean_free_path_along_best_axis_1e-16_ohm_m2": 12.8, "resistivity_times_mean_free_path_along_worst_axis_1e-16_ohm_m2": 17.8}, "ground_state": {"method": "r²SCAN+rVV10", "program": "dft", "energy_above_hull_meV_per_atom": 86, "magnetic_order": "none"}, "notes_on_the_results": {"notes": ["The plasma frequency is 6.10 eV at 23° from [101], 5.25 along b and 4.85 at 27° from c, with a root mean square of 5.43. On their own k-mesh, these sums have 0.42 states per eV and atom at the Fermi level.", "The resistivity times λ is 12.8 × 10⁻¹⁶ Ω m² at 28° from [101], 16.1 along b and 17.8 at 31° from [10−1], with a harmonic mean of 15.3."]}, "run_times": {"this_property": ["r²SCAN+rVV10 single point with band energies, 7 runs (7 atoms, 243 k-points): from 9 s (bands at 112 k-points) to 37 s (bands at 2,240 k-points) on 16 vCPUs (AMD EPYC), summing to 1.9 min.", "BoltzTraP2, band interpolation and Boltzmann transport, 4 runs (7 atoms): from 11 s (5 bands, 112 irreducible k-points) to 39 s (6 bands, 2,240 irreducible k-points) on 4 vCPUs (AMD EPYC), summing to 79 s.", "Together these used 36 vCPU-minutes."]}}